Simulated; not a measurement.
{"film": "borophosphosilicate glass with three B and two P to 14 Si", "guest": "Mg", "charge": "0", "method": "Plane-wave PAW DFT in our DFT code, at Γ, in fixed periodic cells with one added atom of the guest. Many starts were proposed by a learned potential, and r²SCAN found every structure here, with a cutoff of 330 eV, coarse grids and a held total spin. Energies are single points at those structures, with a free spin and the program's search for lower electronic states, in r²SCAN, r²SCAN+rVV10 and PBEsol at 570 eV, and in HSE06 and DD-PBE0 at 510 eV. (The cutoffs are smooth, and the program's warnings quote their upper ends, 10% higher.) Another method may prefer another site, spin or path than r²SCAN's. DD-PBE0 is PBE0 with 1/ε∞ of exact exchange, here 0.46. A full shell with a wide gap was tested for a magnetic state only in r²SCAN. There is no spin–orbit coupling, and no thermal or zero-point term. A cell's highest filled and lowest empty Kohn–Sham levels are given where they lie at the guest, shifted for its images, which can put them outside the gap.", "cells": "The film is modelled by 5 periodic cells, with no surface, which were chosen from 12 for a low energy and a wide gap. Each was built from chosen groups, with no dangling bond, by Wooten, Winer and Weaire's bond switching on our own rough springs, at a chosen 2.18 g/cm³, so its chemistry is assumed, and a deposited film has more defects. The learned potential PET-MAD-S 1.6 then relaxed each, with or without a brief anneal, and kept whichever of 40 or more local disturbances lowered it, and r²SCAN+rVV10 relaxed it to zero stress. This record uses 2 of them.", "check_against_measurements": "This film and charge haven't been checked. In the method's main check, which it missed, singly charged ions' barriers in SiO₂ and As₂Se₃ were about a quarter too low. Six looser comparisons were from 56% too low to 31% too high, and four disputed or doubtful measurements were missed by factors of 2 to 9.", "known_errors": "Cells' barriers scatter by a median 21% of their mean. A missed chain leaves a barrier too high, and a missed site too low. Searched twice as hard from another seed, 11 barriers under 2.8 eV moved by a mean of 7% (37% at worst). Higher ones are usually too high: 11 moved by a mean of 12% (39% at worst), mostly downwards. The RPA, at r²SCAN's structures, differed from 113 full shells' barriers by a mean of 4%, and VASP's r²SCAN from 14 barriers by 1%. In cells four times as large, 9 barriers at charge +1 moved by a mean of 1.4%, and 3 other saddles weren't found again. Real films have rarer and deeper traps, and other defects, than a few small cells do.", "film_alone": {"atoms_in_a_cell": {"Si": 28, "B": 6, "P": 4, "O": 75}, "density_g_per_cm3": 2.26, "r²SCAN_permittivity_at_Γ_as_a_median_of_three_cells": {"static": 3.95, "optical": 2.19}, "gap_at_Γ_eV": {"r²SCAN": 5.89, "r²SCAN+rVV10": 5.76, "PBEsol": 5.25, "HSE06": 7.01, "DD-PBE0": 9.91}}, "definitions": "A cell's barrier is the highest top on the lowest chain of hops found that takes the guest from its lowest site to a site at least 10 Å away, and counts from the lowest site. The search, in r²SCAN, pulled the guest from the low sites in many directions, ran elastic bands between some of them, converged the saddles that mattered, and relaxed to both sides of each. The other methods were run only at the first site and r²SCAN's one or two highest tops, so they can miss their own highest. It's that atom's own barrier, with no field and no other defect. The charge is the whole cell's, and the barrier has no correction for its images. The film's strain energy is that of its atoms as they stand, with the guest taken away, over the untouched film. Its lasting change compares the last site with the first, each emptied and relaxed. Two of the film's atoms count as bonded up to 0.33 Å over their covalent radii's sum, unless both are Si, Ge, B or P and they share two or more N, O or C neighbours. A bond is listed as broken or made only if their distance also changes by over 0.5 Å, and a metal's contacts with metals, Si or Ge aren't listed.", "this_charge's_mean_energy_over_the_stablest_at_mid-gap_eV": {"r²SCAN": 0.0, "HSE06": 0.2}, "mean_barrier_eV": {"r²SCAN": 2.43, "r²SCAN+rVV10": 2.43, "PBEsol": 2.31, "HSE06": 2.51, "DD-PBE0": 2.88}, "methods_spread_percent_of_r²SCAN's": 23, "methods_agree_on_the_cells'_order": false, "rates": {"about": "log₁₀ of the rate a second of such a move, from each method's mean barrier, with an assumed prefactor of 10¹³ a second, no field, and the film and the charge unchanged. An error of 0.2 eV is 1.5 powers of ten at 400 °C.", "100 °C": {"r²SCAN": -19.8, "r²SCAN+rVV10": -19.8, "PBEsol": -18.2, "HSE06": -20.9, "DD-PBE0": -25.9, "r²SCAN's_slowest_and_fastest_cells": [-23.1, -16.4]}, "400 °C": {"r²SCAN": -5.2, "r²SCAN+rVV10": -5.2, "PBEsol": -4.3, "HSE06": -5.8, "DD-PBE0": -8.6, "r²SCAN's_slowest_and_fastest_cells": [-7.0, -3.3]}}, "by_cell": {"cell 1": {"search": "10 paths that a learned potential proposed, 237 pulls (19 of them drawing together atoms of the film that had lost a bond) and 12 bands met 158 sites and 45 converged saddles, in 15,910 force calls, of which the last 3,995 gained little or nothing.", "barrier_eV": {"r²SCAN": 2.18, "r²SCAN+rVV10": 2.19, "PBEsol": 2.34, "HSE06": 2.34, "DD-PBE0": 2.57}, "r²SCAN": {"lowest_site": {"film's_bonds_changed": {"broken": {"P–O": 1}, "made": {"B–O": 2}}, "neighbours_Å": "O 1.91, O 1.92, O 2.15, O 2.18, O 2.40", "guest's_Bader_charge_e": 1.79, "cell's_moment_μB": 0, "film's_strain_energy_eV": 7.28, "atoms_within_3.6_Å_of_the_guest_xyz": "O 0.06 -1.32 1.37; O -0.62 1.60 -0.85; O 0.04 -1.11 -1.84; O 2.03 -0.56 -0.55; O -2.07 -1.09 -0.52; Si 1.65 -1.27 -1.98; Si -1.57 -1.27 -2.07; P 0.00 -2.82 1.31; O 2.71 1.58 0.64; Si 3.33 0.18 0.14; P -1.19 2.73 -1.67; Si -2.68 -2.25 0.50; O 1.05 -3.38 0.37; O -2.01 -0.03 -2.97"}, "highest_top": {"distance_from_the_lowest_site_Å": 10.1, "film's_bonds_changed_since_then": {"broken": {"B–O": 2, "P–O": 2}, "made": {"P–O": 1}}, "neighbours_Å": "O 1.90, O 1.92, O 2.08, O 2.14, O 2.28", "guest's_Bader_charge_e": 1.78, "cell's_moment_μB": 0, "highest_filled_level": {"over_the_film's_valence_edge_eV": 1.02, "share_on_the_guest": 0.01}, "lowest_empty_level": {"over_the_film's_valence_edge_eV": 4.6, "share_on_the_guest": 0.01}, "film's_strain_energy_eV": 9.45, "atoms_within_3.6_Å_of_the_guest_xyz": "O -0.62 -0.67 1.66; O 0.33 1.87 0.26; O -1.86 0.70 -0.62; O 0.99 -0.44 -1.85; O 0.52 -2.17 -0.45; B 0.73 -1.79 -1.74; P -2.09 1.44 0.66; Si -0.42 -0.28 3.16; Si 1.65 0.63 -2.95; Si 1.09 3.25 0.36; O 0.54 1.77 -3.03"}, "hops": [{"top_eV": 1.99, "neighbours_at_the_top_Å": "O 1.94, O 2.00, O 2.01, O 2.58", "next_site_eV": 1.17, "neighbours_there_Å": "O 2.04, O 2.05, O 2.05, O 2.11, O 2.27, O 2.29", "guest_moves_Å": 3.6, "film's_largest_move_Å": 0.8, "lesser_sites_passed": 1}, {"top_eV": 1.56, "neighbours_at_the_top_Å": "O 2.02, O 2.04, O 2.05, O 2.05, O 2.44, O 2.64", "next_site_eV": 1.26, "neighbours_there_Å": "O 2.00, O 2.03, O 2.05, O 2.09, O 2.19", "guest_moves_Å": 3.0, "film's_largest_move_Å": 0.8, "lesser_sites_passed": 1}, {"top_eV": 2.06, "neighbours_at_the_top_Å": "O 2.06, O 2.10, O 2.11, O 2.24, O 2.25, O 2.39", "next_site_eV": 1.49, "neighbours_there_Å": "O 1.85, O 1.96, O 2.03, O 2.18, O 2.21", "guest_moves_Å": 1.7, "film's_largest_move_Å": 2.3, "lesser_sites_passed": 3}, {"top_eV": 1.79, "neighbours_at_the_top_Å": "O 1.88, O 1.90, O 1.99, O 2.39", "next_site_eV": 0.67, "neighbours_there_Å": "O 1.86, O 1.93, O 2.04, O 2.28", "guest_moves_Å": 2.5, "film's_largest_move_Å": 1.9, "lesser_sites_passed": 2}, {"top_eV": 1.35, "top_is": "the highest point of a pull or a band, as no saddle converged", "neighbours_at_the_top_Å": "O 1.79, O 1.97, O 2.06, O 2.24", "next_site_eV": 0.73, "neighbours_there_Å": "O 1.82, O 1.94, O 2.06, O 2.12, O 2.53", "guest_moves_Å": 2.8, "film's_largest_move_Å": 1.4}, {"top_eV": 2.18, "neighbours_at_the_top_Å": "O 1.90, O 1.92, O 2.08, O 2.14, O 2.28", "next_site_eV": 1.83, "neighbours_there_Å": "O 1.83, O 1.90, O 2.13, O 2.52", "guest_moves_Å": 2.0, "film's_largest_move_Å": 2.1, "lesser_sites_passed": 1}], "film's_bonds_changed_at_the_end": {"broken": {"B–O": 2, "P–O": 1}, "made": {"P–O": 1}}, "lasting_change_in_the_film_eV": -2.96}}, "cell 2": {"search": "9 paths that a learned potential proposed, 474 pulls (112 of them drawing together atoms of the film that had lost a bond) and 23 bands met 298 sites and 62 converged saddles, in 37,314 force calls, of which the last 4,374 gained little or nothing.", "barrier_eV": {"r²SCAN": 2.67, "r²SCAN+rVV10": 2.68, "PBEsol": 2.28, "HSE06": 2.68, "DD-PBE0": 3.18}, "r²SCAN": {"lowest_site": {"film's_bonds_changed": {"broken": {"Si–O": 3, "P–O": 1}, "made": {"Si–O": 3}}, "neighbours_Å": "O 1.86, O 2.01, O 2.09, O 2.15, O 2.23", "guest's_Bader_charge_e": 1.77, "cell's_moment_μB": 0, "highest_filled_level": {"over_the_film's_valence_edge_eV": 0.22, "share_on_the_guest": 0.01}, "film's_strain_energy_eV": 7.53, "atoms_within_3.6_Å_of_the_guest_xyz": "O -0.99 -1.56 0.19; O 0.27 0.52 -1.92; O -0.72 0.41 1.92; O -0.03 2.15 -0.12; O 2.01 -0.79 0.55; P 0.28 1.99 -1.58; O -2.70 0.89 0.16; Si -2.30 0.90 1.73; Si 1.92 -1.81 1.86; Si -1.30 -3.02 -0.23; O 0.99 -1.09 2.97; Si 3.12 -0.94 -0.70; P 0.08 0.18 3.36; O 3.00 0.28 -1.71; O 1.15 1.35 3.12"}, "highest_top": {"distance_from_the_lowest_site_Å": 9.9, "film's_bonds_changed_since_then": {"broken": {"Si–O": 3, "P–O": 1}, "made": {"Si–O": 4, "P–O": 1}}, "neighbours_Å": "O 1.94, O 2.06, O 2.14, O 2.19, O 2.22", "guest's_Bader_charge_e": 1.78, "cell's_moment_μB": 0, "highest_filled_level": {"over_the_film's_valence_edge_eV": 1.49, "share_on_the_guest": 0.01}, "film's_strain_energy_eV": 8.82, "atoms_within_3.6_Å_of_the_guest_xyz": "O -0.38 -1.25 -1.43; O 0.17 -1.71 1.14; O 1.88 -0.96 -0.35; O 0.48 1.67 -1.33; O -0.01 1.99 0.98; P 0.91 -2.34 -0.05; O -2.73 0.98 -0.01; Si -0.09 2.90 -0.41; O -2.84 -1.34 1.07; Si 1.43 1.49 -2.65; Si -1.31 -2.37 -2.09; Si -0.08 2.49 2.56; Si 3.43 -1.02 0.30"}, "hops": [{"top_eV": 2.21, "neighbours_at_the_top_Å": "O 1.82, O 1.96, O 1.98, O 2.39, O 2.45", "next_site_eV": 1.15, "neighbours_there_Å": "O 1.89, O 1.89, O 2.14, O 2.19", "guest_moves_Å": 4.2, "film's_largest_move_Å": 1.4, "lesser_sites_passed": 3}, {"top_eV": 2.64, "neighbours_at_the_top_Å": "O 1.85, O 2.08, O 2.33, O 2.65", "next_site_eV": 1.02, "neighbours_there_Å": "O 1.95, O 2.00, O 2.05, O 2.10, O 2.24, O 2.46", "guest_moves_Å": 5.2, "film's_largest_move_Å": 1.9, "lesser_sites_passed": 9}, {"top_eV": 1.96, "top_is": "the highest point of a pull or a band, as no saddle converged", "neighbours_at_the_top_Å": "O 1.92, O 1.96, O 2.00, O 2.16, O 2.24", "next_site_eV": 0.49, "neighbours_there_Å": "O 1.91, O 1.98, O 2.01, O 2.14, O 2.19", "guest_moves_Å": 0.3, "film's_largest_move_Å": 1.0}, {"top_eV": 0.93, "neighbours_at_the_top_Å": "O 1.91, O 1.93, O 2.18, O 2.23, O 2.38", "next_site_eV": 0.43, "neighbours_there_Å": "O 1.87, O 1.87, O 1.92, O 2.25, O 2.56", "guest_moves_Å": 0.8, "film's_largest_move_Å": 1.2}, {"top_eV": 2.23, "neighbours_at_the_top_Å": "O 1.91, O 2.03, O 2.12, O 2.13, O 2.27", "next_site_eV": 1.87, "neighbours_there_Å": "O 1.92, O 1.96, O 2.00, O 2.11, O 2.11", "guest_moves_Å": 2.6, "film's_largest_move_Å": 1.4, "lesser_sites_passed": 3}, {"top_eV": 2.67, "neighbours_at_the_top_Å": "O 1.94, O 2.06, O 2.14, O 2.19, O 2.22", "next_site_eV": 2.01, "neighbours_there_Å": "O 1.87, O 2.03, O 2.12, O 2.35, O 2.38", "guest_moves_Å": 1.5, "film's_largest_move_Å": 1.7, "lesser_sites_passed": 1}], "film's_bonds_changed_at_the_end": {"broken": {"Si–O": 3, "P–O": 1}, "made": {"Si–O": 3, "P–O": 1}}, "lasting_change_in_the_film_eV": -6.58}}}, "doubts": ["Some of these results are doubtful; see the notes after them."], "notes_on_the_results": {"doubts": ["In the single step over the highest top in cell 1, one of the film's atoms moves 1.9 Å, and the guest only 0.5 Å. That may be what frees the guest, or a lower chain may avoid it."]}, "run_times": ["further relaxations at one charge, in r²SCAN at the searches' cutoff, in our DFT code, 2 runs (114 atoms): 2,144 to 3,119 s each on 8 vCPUs (AMD EPYC, Intel Xeon).", "a stretch of the search for hops, in r²SCAN at the searches' cutoff, in our DFT code, 8 runs (114 atoms): 3,542 to 7,800 s each on 16 vCPUs (AMD EPYC, AMD EPYC 9755, Intel Xeon 6975P-C).", "searches for saddles and their ends with a learned potential, and not DFT, 4 runs (114 atoms): 652 to 873 s each on one shared H100.", "saddles from proposed paths, in r²SCAN at the searches' cutoff, in our DFT code, 2 runs (114 atoms): 6,224 to 7,409 s each on 8 vCPUs (AMD EPYC, AMD EPYC 9755).", "bands that could complete a lower chain, in r²SCAN at the searches' cutoff, in our DFT code, 2 runs (114 atoms): 34 to 50 s each on one H100.", "single points in r²SCAN, with the search for lower states, in our DFT code, 8 runs (113 to 114 atoms): 70 to 1,099 s each on 8 vCPUs (AMD EPYC 9755).", "single points in r²SCAN, then r²SCAN+rVV10, then PBEsol, with the search for lower states, in our DFT code, 6 runs (114 atoms): 69 to 134 s each on 8 vCPUs (AMD EPYC 9755).", "single points in HSE06, then DD-PBE0, with the search for lower states, in our DFT code, 6 runs (114 atoms): 17 to 25 s each on one H100.", "relaxations of the film with the guest taken out, in r²SCAN at the searches' cutoff, in our DFT code, 2 runs (113 atoms): 573 to 639 s each on 4 vCPUs (AMD EPYC 9755).", "a stretch of the search for hops, in r²SCAN at the searches' cutoff, in our DFT code, 2 runs (114 atoms): 479 to 648 s each on one H100."]}